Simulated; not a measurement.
{"formula": "LiNp4O12", "space_group": "P-1", "property": "Mössbauer parameters", "of": {"nucleus": "237Np"}, "method": {"name": "r²SCAN", "program": "dft", "known_error": "In our tests its isomer shifts missed 6 measured ones by 6 mm/s on average, of a range of 92."}, "notes": ["The parameters are for atoms at rest. They are calculated with harder PAW data than usual. Velocities are for the γ ray of 59.54 keV. They are calculated without the U, on the structure and in the magnetic order that r²SCAN+U gave. The coupling is eQVzz, for the ground level's tabulated quadrupole moment Q of +3886 mb (Stone, IAEA, INDC(NDS)-0833, 2021). A site's number counts its element's sites in the structure's order.", "The isomer shift is against NpAl₂, from the density at the nucleus by a straight line that is fitted to the measured shifts of 6 sites. So few sites, of which only one is in a metal, make the known error itself unsure. The one of Np(VI) was missed by 16 mm/s when it was left out of the fit. We haven't compared this nucleus's calculated couplings with measured ones.", "Spin–orbit coupling is left out, which can move the gradients at and beside Np. In our tests it moved some heavy elements' by next to nothing, and Bi's in Bi₂Se₃ by over half.", "The gradients are those of the magnetic state, whose order, uneven filling of the orbitals or slight distortion can give a site a gradient or an asymmetry that the structure's symmetry forbids.", "The remaining notes are on the crystal's structure and ground state.", "The ground state's moments on neptunium are the spins alone, without the orbital moments that spin–orbit coupling brings. The real moments on neptunium, and their order, may be quite different, or they may vanish.", "With spin–orbit coupling a gap in r²SCAN+U is usually too narrow, so it needn't be nearer the real one than the gap without.", "r²SCAN+U can choose the wrong magnetic order, or give one to a crystal that really has none.", "With a U, an order of the f orbitals can distort a crystal far more than it really does."], "caution": "The crystal's structure or ground state is in some doubt; see the notes after the results.", "structure": {"cell": {"a": 6.897, "b": 6.905, "c": 6.918, "alpha": 108.44, "beta": 107.89, "gamma": 109.07}, "sites": [["Li", "1a", 0, 0, 0], ["Np", "1b", 0, 0, 0.5], ["Np", "1c", 0, 0.5, 0], ["Np", "1d", 0.5, 0, 0], ["Np", "1h", 0.5, 0.5, 0.5], ["O", "2i", 0.0073, 0.2843, 0.6941], ["O", "2i", 0.1689, 0.1631, 0.3721], ["O", "2i", 0.1945, 0.8206, 0.0025], ["O", "2i", 0.2687, 0.5055, 0.1782], ["O", "2i", 0.3371, 0.0931, 0.808], ["O", "2i", 0.4159, 0.6848, 0.6855]], "relaxed_in": "r²SCAN+U (U = 1 eV on Np)", "starting_structure": "a calculated one from the Alexandria database"}, "values": {"sites": {"Np1": {"isomer_shift_mm_per_s": -55, "quadrupole_coupling_mm_per_s": null}, "Np2": {"isomer_shift_mm_per_s": -57, "quadrupole_coupling_mm_per_s": null}, "Np3": {"isomer_shift_mm_per_s": -56, "quadrupole_coupling_mm_per_s": null}, "Np4": {"isomer_shift_mm_per_s": -29, "quadrupole_coupling_mm_per_s": null}}, "mean_isomer_shift_mm_per_s": -49}, "ground_state": {"method": "r²SCAN+U", "program": "dft", "energy_above_hull_meV_per_atom": 28, "magnetic_order": "ferrimagnetic"}, "notes_on_the_results": {"notes": ["At Np1 the calculation gives a quadrupole coupling eQVzz of +30.14 mm/s, from Vzz = +15.4 at 47° to its shortest bond (to O) and η = 0.47, with Vzz in 10²¹ V/m².", "At Np2 the calculation gives a quadrupole coupling eQVzz of +114.95 mm/s, from Vzz = +58.7 towards a neighbouring O and η = 0.50, with Vzz in 10²¹ V/m².", "At Np3 the calculation gives a quadrupole coupling eQVzz of +89.15 mm/s, from Vzz = +45.6 towards a neighbouring O and η = 0.48, with Vzz in 10²¹ V/m².", "At Np4 the calculation gives a quadrupole coupling eQVzz of ±74.34 mm/s, from Vzz = ±38.0 and η = 0.97, with Vzz in 10²¹ V/m².", "No quadrupole coupling is given as a value, since the f shell may be partly filled, and this calculation can't be relied on for which of its orbitals are filled.", "No hyperfine field is given, since at Np it usually comes mostly from the 5f electrons' orbital moment, which needs spin–orbit coupling.", "The remaining notes are on the crystal's structure and ground state.", "The crystal's relaxation began in space group Immm with 17 atoms in the primitive cell, and didn't keep that symmetry.", "The electrons with a U may settle in several states, and this is the lowest that a search found in this cell."]}, "run_times": {"this_property": ["r²SCAN single point, 2 runs (17 atoms, spin-polarised): 49 s (48 k-points) and 2.0 min (180 k-points) on 16 vCPUs (Intel Xeon).", "r²SCAN single point with electric field gradients (17 atoms, 180 k-points, spin-polarised, 800 eV cutoff): 5.7 min on 16 vCPUs (Intel Xeon).", "Together these used 2.3 vCPU-hours."]}}